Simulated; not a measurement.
{"formula": "Mg2CrTaN4", "space_group": "P2/m", "property": "band gap and magnetic moments under pressure", "method": {"name": "r²SCAN, from cells of slightly less and more volume with the shape and atoms relaxed, at 0 K", "program": "dft", "known_error": "In our tests of r²SCAN on nine mostly stiff crystals without moments, the gap's dE/d ln V was on average 1.0 eV from the measured one and its dE/dP 7 meV per GPa, though a soft crystal's error per GPa can be many times that, and those tests say nothing of a magnet's slopes."}, "notes": ["The slopes leave out spin–orbit coupling, which can change them.", "The remaining notes are on the crystal's structure and ground state.", "r²SCAN can choose the wrong magnetic order, or give one to a crystal that really has none."], "caution": "Some of these results are doubtful; see the notes after them.", "values": {"gap_slope_with_pressure_meV_per_GPa": null, "gap_slope_with_log_volume_eV": null, "least_direct_gap_slope_with_log_volume_eV": 1.89, "log_moment_slope_with_log_volume": 0.41, "hydrostatic_bulk_modulus_GPa": 213}, "structure": {"cell": {"a": 5.195, "b": 3.048, "c": 5.323, "beta": 108.79}, "sites": [["Mg", "1a", 0, 0, 0], ["Mg", "1e", 0.5, 0.5, 0], ["Cr", "1f", 0, 0.5, 0.5], ["Ta", "1g", 0.5, 0, 0.5], ["N", "2m", 0.2465, 0, 0.7339], ["N", "2n", 0.2581, 0.5, 0.2669]], "relaxed_in": "r²SCAN", "starting_structure": "a calculated one from the Alexandria database"}, "ground_state": {"method": "r²SCAN", "program": "dft", "energy_above_hull_meV_per_atom": 0, "band_gap_eV": 0.7, "band_gap_with_spin_orbit_eV": 0.71, "magnetic_order": "antiferromagnetic"}, "notes_on_the_results": {"notes": ["With 2% less and more volume (steps of 0.02 in ln V), and the shape and atoms relaxed, in the same magnetic order, the pressure changes by +4.44 and −4.09 GPa, which is a bulk modulus of 213 GPa. Each 1% of volume changes a by 0.33%, b by 0.32% and c by 0.33%, and the angles too.", "The r²SCAN gap changes by −64 meV when squeezed and by +49 meV when stretched. Those make no single slope, as the bottom of the conduction bands moves to another k-point when squeezed. The squeezed side alone gives a dE/d ln V of 3.19 eV and the stretched side 2.44, and neither counts as a result.", "The least direct gap changes by −38 meV when squeezed and by +38 meV when stretched, so its dE/d ln V is 1.89 eV and its dE/dP is −8.9 meV per GPa.", "The integral of the spin density's size, which is 0.38 μB per atom, changes by −0.83% when squeezed and by +0.81% when stretched, so d ln m/d ln V is 0.41.", "The remaining notes are on the crystal's structure and ground state.", "Without a U, the gap in r²SCAN of a compound with moments on an open d shell can be several times too narrow."]}, "run_times": {"this_property": ["r²SCAN relaxation in a fixed cell, 7 runs (16 atoms, 216 k-points, spin-polarised): from 13 s (1 step) to 31 s (3 steps) on 16 vCPUs, summing to 2.7 min.", "r²SCAN single point with band energies, 3 runs (16 atoms, 216 k-points, bands at 72 k-points, spin-polarised): 15 to 19 s each on 16 vCPUs, summing to 51 s.", "Together these used 56 vCPU-minutes."]}}